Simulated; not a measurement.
{"conductor": "Rh (fcc)", "space_group": "Fm-3m (225)", "shape": "a free-standing (111) film", "atoms_in_the_bare_cut's_repeat": "Rh14", "cover_on_the_upper_face": "O", "nominal_thickness_nm_at_r²SCAN's_lattice": 3.08, "series": ["The (111) films of Rh (fcc), with O on the upper face", "Covers on the 3.08 nm (111) film of Rh (fcc)"], "about": "The ballistic conductance counts the channels that are open along the current, with the atoms at rest. It's the most that this perfect periodic structure could pass, with ideal contacts, and isn't a resistivity: a real line conducts far less once it's longer than a mean free path, and roughness can scatter its surface's states most.", "method": "Plane-wave PAW DFT in VASP, in r²SCAN, PBEsol and RPBE, at 450 eV, with the datasets O and Rh_pv, about 13 Å of vacuum and no dipole correction. The structure is r²SCAN's, and in PBEsol and RPBE it's scaled evenly to that method's own bulk volume, without being relaxed again. The self-consistent run, which gives the work function, has a Gaussian smearing of 0.06 eV, and k-points that span 60 Å or more. In its fixed potential we took the bands and their slopes at 170 k-points in r²SCAN. Our own script then continued each level linearly across its cell of that mesh, found the chemical potential at 300 K, and averaged the number of open channels over the electrons' energies. The bulk's values are calculated likewise, along the same direction. The nominal thickness is that of a layer that holds the conductor's atoms at the bulk's mean volume for an atom. The adsorption energy is over the bare film and half of a molecule of O2, at 0 K and with no zero-point energy, so a negative one binds. 1 fΩ m² is 10⁻¹⁵ Ω m², and one quantum is 77.5 µS.", "structure_found_by": "It's a flat cut through the crystal. It keeps r²SCAN's bulk lattice along its plane, in the shortest repeat. PBEsol relaxed all its atoms, both as cut and from a shaken start with no symmetry. The shaken one ended no lower, to within 6 meV, so r²SCAN then relaxed the other. Longer repeats and other packings weren't searched, so it needn't be the lowest form, and a real film might reconstruct or break up. One O atom in each 2 of those repeats was then set on the upper face at 6 places in turn, and the whole film was shaken and relaxed in PBEsol. Those ended up to 0.14 eV apart, and r²SCAN relaxed the lowest, in any symmetry that it nearly had and that cost it no energy. It did the same for the next that was over 0.02 eV higher, and this is the lower of the two. Other coverages, other orders and starts beneath the face weren't tried. The cover has one atom in every 2 repeats of the bare film, or 8.0 per nm². It's perfectly ordered, so it changes the bands but scatters nothing. Its atoms lie 2.7 Å apart, in rows that are 4.7 Å apart and run at 60° to [10-1] and 30° to [1-21]. r²SCAN's relaxation has 0.1 eV of smearing, and k-points that span 40 Å or more. With those it also tried a start with parallel moments and one with mixed signs. No moment of 0.1 μB stayed that lowers the cell by 3 meV, so the final runs start with no spin. The bare film, with which it's compared, is magnetic.", "tests": "Our sums gave free electrons' exact conductance within 1% in one, two and three dimensions, but they can miscount at a node or a small gap, usually upwards, unless the mesh there is very fine. Several metals' bulk conductances are within about 1% of those that a second code, our DFT code, gave by another method, and CoSi's and CuAl2's within 3%. A finer mesh moved most tested bulks' by at most about 1%. In seven films, of Cu, Ru, Mo, NiAl, MoP, CoSi and NbAs, a cutoff of 600 eV, 5 Å more vacuum, denser k-points or a finer mesh for the bands moved r²SCAN's conductance by at most 1.1%, its excess energy by 0.4% and its work function by 0.03 eV (0.7%). ", "lab_check": "The conductance hasn't been checked against measurements. The work functions missed our check, on 24 clean faces of ten elements, in films of 1.5 nm or more, against Derry, Kern and Worth's recommended values (as arXiv:1902.07811 quotes them). On average r²SCAN's were 0.28 eV (5.9%) off, PBEsol's 0.20 eV (4.2%) and RPBE's 0.41 eV (8.7%), mostly too low, where our mark was 5%. Their changes between faces were 38 to 43% off, against a mark of 35%, though about 89% had the right sign.", "doubts": ["Some of these results are doubtful; see the notes after them."], "results": {"r²SCAN": {"ballistic_conductance_along": {"[10-1]": {"in_quanta_of_2e2_over_h_per_nm_of_width": 61.2, "per_area_of_the_cross_section_per_fOhm_m2": 1.54, "the_bulk's_per_fOhm_m2": 2.31, "over_the_bulk's": 0.666, "over_the_bare_film's": 0.843, "quanta_with_the_chemical_potential_shifted_by_eV": {"-0.2": 64.7, "-0.1": 63.8, "+0.1": 59.5, "+0.2": 59.1}, "conductivity_over_the_bulk's_if_all_states_had_one_lifetime": 0.477}, "[1-21]": {"in_quanta_of_2e2_over_h_per_nm_of_width": 62.0, "per_area_of_the_cross_section_per_fOhm_m2": 1.56, "the_bulk's_per_fOhm_m2": 2.31, "over_the_bulk's": 0.677, "over_the_bare_film's": 0.871, "quanta_with_the_chemical_potential_shifted_by_eV": {"-0.2": 65.1, "-0.1": 64.6, "+0.1": 61.6, "+0.2": 62.2}, "conductivity_over_the_bulk's_if_all_states_had_one_lifetime": 0.512}}, "the_bulk's_density_of_states": 1.23, "mean_of_the_two_faces'_work_functions_eV": 5.64, "adsorption_energy_eV_per_atom": -1.99}, "PBEsol": {"lengths_scaled_by": 0.9935, "ballistic_conductance_along": {"[10-1]": {"in_quanta_of_2e2_over_h_per_nm_of_width": 61.2, "per_area_of_the_cross_section_per_fOhm_m2": 1.55, "the_bulk's_per_fOhm_m2": 2.33, "over_the_bulk's": 0.667, "over_the_bare_film's": 0.833, "quanta_with_the_chemical_potential_shifted_by_eV": {"-0.2": 63.8, "-0.1": 63.5, "+0.1": 59.6, "+0.2": 59.7}, "conductivity_over_the_bulk's_if_all_states_had_one_lifetime": 0.472}, "[1-21]": {"in_quanta_of_2e2_over_h_per_nm_of_width": 62.5, "per_area_of_the_cross_section_per_fOhm_m2": 1.58, "the_bulk's_per_fOhm_m2": 2.32, "over_the_bulk's": 0.682, "over_the_bare_film's": 0.871, "quanta_with_the_chemical_potential_shifted_by_eV": {"-0.2": 64.8, "-0.1": 64.9, "+0.1": 61.8, "+0.2": 62.6}, "conductivity_over_the_bulk's_if_all_states_had_one_lifetime": 0.514}}, "density_of_states_at_the_chemical_potential_per_eV_and_atom_of_the_conductor": 1.29, "the_bulk's_density_of_states": 1.24, "mean_of_the_two_faces'_work_functions_eV": 5.67, "adsorption_energy_eV_per_atom": -2.08}, "RPBE": {"lengths_scaled_by": 1.0128, "ballistic_conductance_along": {"[10-1]": {"in_quanta_of_2e2_over_h_per_nm_of_width": 60.3, "per_area_of_the_cross_section_per_fOhm_m2": 1.5, "the_bulk's_per_fOhm_m2": 2.26, "over_the_bulk's": 0.664, "over_the_bare_film's": 0.84, "quanta_with_the_chemical_potential_shifted_by_eV": {"-0.2": 63.4, "-0.1": 63.0, "+0.1": 58.7, "+0.2": 58.8}, "conductivity_over_the_bulk's_if_all_states_had_one_lifetime": 0.469}, "[1-21]": {"in_quanta_of_2e2_over_h_per_nm_of_width": 61.3, "per_area_of_the_cross_section_per_fOhm_m2": 1.53, "the_bulk's_per_fOhm_m2": 2.26, "over_the_bulk's": 0.676, "over_the_bare_film's": 0.873, "quanta_with_the_chemical_potential_shifted_by_eV": {"-0.2": 63.9, "-0.1": 64.1, "+0.1": 61.0, "+0.2": 61.8}, "conductivity_over_the_bulk's_if_all_states_had_one_lifetime": 0.51}}, "density_of_states_at_the_chemical_potential_per_eV_and_atom_of_the_conductor": 1.44, "the_bulk's_density_of_states": 1.38, "mean_of_the_two_faces'_work_functions_eV": 5.44, "adsorption_energy_eV_per_atom": -1.56}}, "agreement_on_the_conductance_per_area": {"[10-1]": {"range_across_methods_as_percent_of_their_mean": 3, "it_is": "below the bulk's in every method"}, "[1-21]": {"range_across_methods_as_percent_of_their_mean": 4, "it_is": "below the bulk's in every method"}}, "inside_the_film": {"about": "In r²SCAN. The shares of the conductance along [10-1] weigh each state by its projections on the atoms' spheres, which favour d orbitals.", "layers": 14, "spacings_of_the_top_layers_in_the_bulk_and_here_A": [[2.197, 2.252], [2.197, 2.184], [2.197, 2.2]], "the_cover": {"atoms_per_nm2": 8.0, "height_over_the_conductor's_highest_atom_A": 1.16, "bonds_within_1.25_times_its_shortest_A": {"Rh": [1.96, 1.98, 1.98]}, "percent_of_the_conductance": 0.4}, "percent_of_the_conductance_by_layer_from_the_top": [["Rh2", 6.4], ["Rh2", 7.3], ["Rh2", 6.9], ["Rh2", 6.9], ["Rh2", 7.1], ["Rh2", 7.1], ["Rh2", 7.0], ["Rh2", 7.1], ["Rh2", 7.0], ["Rh2", 7.1], ["Rh2", 6.9], ["Rh2", 6.5], ["Rh2", 7.8], ["Rh2", 8.6]], "surface_states": {"about": "States with over three quarters of their weight within 5 Å of the outermost atoms. We haven't tested which of them are topological.", "percent_of_the_conductance": 0, "percent_of_the_atoms_that_lie_there": 38}}, "structure_in_r²SCAN": {"repeat_A": [[4.0353, 2.3298, 0.0], [-1.3451, 2.3298, 0.0]], "currents'_directions": {"[10-1]": [1.0, 0.0, 0.0], "[1-21]": [0.0, -1.0, 0.0]}, "atoms_A": [["Rh", 1.343, 0.79, 7.569], ["Rh", -0.003, 0.014, 9.722], ["Rh", 2.687, 1.566, 11.9], ["Rh", 1.342, 0.79, 14.11], ["Rh", -0.003, 0.013, 16.308], ["Rh", 2.686, 1.566, 18.503], ["Rh", 1.341, 0.789, 20.702], ["Rh", -0.003, 0.014, 22.899], ["Rh", 2.685, 1.565, 25.096], ["Rh", 1.336, 0.787, 27.293], ["Rh", -0.004, 0.013, 29.489], ["Rh", 2.694, 1.571, 31.689], ["Rh", 1.337, 0.787, 33.906], ["Rh", -0.033, -0.004, 36.088], ["Rh", 2.688, 3.12, 7.568], ["Rh", 1.342, 2.343, 9.723], ["Rh", 4.032, 3.896, 11.901], ["Rh", 2.687, 3.12, 14.109], ["Rh", 1.341, 2.342, 16.307], ["Rh", 4.03, 3.895, 18.506], ["Rh", 2.686, 3.119, 20.702], ["Rh", 1.342, 2.343, 22.897], ["Rh", 4.03, 3.895, 25.096], ["Rh", 2.685, 3.118, 27.295], ["Rh", 1.339, 2.341, 29.49], ["Rh", 4.037, 3.899, 31.691], ["Rh", 2.686, 3.119, 33.842], ["Rh", 1.257, 2.294, 36.165], ["O", 2.69, 1.568, 37.327]]}, "notes_on_the_results": {"doubts": ["Of the bare film. It has moments in r²SCAN, unlike the bulk in these runs. r²SCAN tends to overestimate a metal's moments, so they may be too large or spurious.", "Of the bare film. The methods differ by over half on the largest moment, which is part of their spread."]}, "run_times": ["r²SCAN relaxation of a bulk crystal, in VASP, 2 runs (1 atoms): 15 to 30 s each on 16 vCPUs (AMD EPYC).", "r²SCAN bands of a bulk crystal, in VASP (1 atoms): 231 s on 16 vCPUs (Intel Xeon).", "PBEsol relaxation of a bulk crystal, in VASP, 2 runs (1 atoms): 5 to 12 s each on 16 vCPUs (AMD EPYC).", "PBEsol bands of a bulk crystal, in VASP (1 atoms): 99 s on 16 vCPUs (AMD EPYC).", "RPBE relaxation of a bulk crystal, in VASP, 2 runs (1 atoms): 14 to 16 s each on 16 vCPUs (AMD EPYC).", "RPBE bands of a bulk crystal, in VASP (1 atoms): 103 s on 16 vCPUs (AMD EPYC).", "PBEsol relaxation of a film, in VASP, 2 runs (14 atoms): 430 to 1,742 s each on 16 vCPUs (AMD EPYC).", "r²SCAN relaxation of a film, in VASP, 2 runs (14 atoms): 1,617 to 3,522 s each on 16 vCPUs (AMD EPYC, Intel Xeon).", "r²SCAN single point of a film, in VASP, 5 runs (14 atoms): 2,394 to 17,354 s each on 16 vCPUs (AMD EPYC, Intel Xeon).", "r²SCAN bands of a film, in VASP (14 atoms): 7,528 s on 16 vCPUs (Intel Xeon).", "r²SCAN single point of a bulk crystal, in VASP (1 atoms): 71 s on 16 vCPUs (Intel Xeon).", "PBEsol bands of a film, in VASP (14 atoms): 1,290 s on 16 vCPUs (Intel Xeon).", "PBEsol single point of a film, in VASP, 3 runs (14 atoms): 817 to 3,085 s each on 16 vCPUs (AMD EPYC, Intel Xeon).", "PBEsol single point of a bulk crystal, in VASP (1 atoms): 22 s on 16 vCPUs (AMD EPYC).", "RPBE bands of a film, in VASP (14 atoms): 1,918 s on 16 vCPUs (AMD EPYC).", "RPBE single point of a film, in VASP, 3 runs (14 atoms): 789 to 3,097 s each on 16 vCPUs (AMD EPYC, Intel Xeon).", "RPBE single point of a bulk crystal, in VASP (1 atoms): 17 s on 16 vCPUs (AMD EPYC).", "PBEsol relaxation of a film, in VASP, 8 runs (29 atoms): 368 to 7,379 s each on 32 vCPUs (AMD EPYC, Intel Xeon).", "PBEsol relaxation of a film, in VASP, which ended unfinished (29 atoms): 13,428 s on 32 vCPUs (Intel Xeon).", "r²SCAN relaxation of a film, in VASP, 2 runs (29 atoms): 13,124 to 15,236 s each on 32 vCPUs (AMD EPYC).", "r²SCAN single point of a film, in VASP, 4 runs (29 atoms): 4,620 to 20,482 s each on 32 vCPUs (AMD EPYC).", "r²SCAN bands of a film, in VASP (29 atoms): 6,244 s on 32 vCPUs (Intel Xeon).", "r²SCAN relaxation of a molecule, in VASP, 2 runs (2 atoms): 24 to 63 s each on 16 vCPUs (AMD EPYC).", "r²SCAN single point of a molecule, in VASP (2 atoms): 34 s on 16 vCPUs (AMD EPYC).", "PBEsol bands of a film, in VASP (29 atoms): 3,944 s on 32 vCPUs (AMD EPYC).", "PBEsol relaxation of a molecule, in VASP, 2 runs (2 atoms): 14 to 30 s each on 16 vCPUs (AMD EPYC).", "PBEsol single point of a molecule, in VASP (2 atoms): 14 s on 16 vCPUs (AMD EPYC).", "RPBE bands of a film, in VASP (29 atoms): 4,748 s on 32 vCPUs (AMD EPYC).", "RPBE relaxation of a molecule, in VASP, 2 runs (2 atoms): 17 to 28 s each on 16 vCPUs (AMD EPYC).", "RPBE single point of a molecule, in VASP (2 atoms): 13 s on 16 vCPUs (AMD EPYC)."]}